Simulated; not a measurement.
{"formula": "Y6BS5", "space_group": "C2/m", "property": "orbital make-up of the electronic states", "method": {"name": "r²SCAN, with Löwdin's projections of the states", "program": "our DFT code", "known_error": "In our tests on 61 crystals, our DFT code and VASP agreed within 0.05 eV on a centre and 1 point on a share nine times in ten, but another choice of orbitals often changes a share by 10 to 60% of itself, and typically moves a centre by 0.1 eV, or by 0.3 for an early metal's d and 0.7 for a metal's p."}, "notes": ["Our DFT code projects the states on free atoms' orbitals, made orthogonal by Löwdin's method, and our own script averages over energy, so counts and shares are approximate.", "A shell's centre is the mean energy of the middle 80% of its filled states, over all its element's atoms, and its marks are the means around their 10% and 90% points. Its count includes its share of the bonds, so a formally empty shell has one too.", "Energies are from the Fermi level, and states are counted down to −17 eV. A shell may have gaps between its marks, so its centre is a mean and needn't be a level. Weight in a distant band can pull a mark far out, and the centre too.", "Densities of states are of both spins, and are converged to about 5%, except beside narrow peaks and in dips. Those at the Fermi level are averaged over about 0.1 eV, so beside a steep edge they take in its tail.", "The rest of the states lies in shells that aren't named, such as most elements' outer s, or in no orbital, as between the atoms. Most metals' empty p shells aren't projected on, so their neighbours' counts and shares take in part of that weight.", "The d shell of Y is wide enough to take in part of the neighbours' states, so its weight in the filled states and at the Fermi level can be too high."], "structure": {"cell": {"a": 6.765, "b": 11.708, "c": 6.764, "beta": 109.45}, "sites": [["Y", "4i", 0.2328, 0, 0.7637], ["Y", "8j", 0.2343, 0.156, 0.2355], ["B", "2a", 0, 0, 0], ["S", "2d", 0, 0.5, 0.5], ["S", "4g", 0, 0.3338, 0], ["S", "4h", 0, 0.1716, 0.5]], "relaxed_in": "r²SCAN", "starting_structure": "a calculated one from the Alexandria database"}, "values": {"filled_shells": {"Y 4d": {"electrons_per_atom": 2.1, "centre_eV": null, "lower_mark_eV": null, "upper_mark_eV": -0.5}, "B 2p": {"electrons_per_atom": 2.7, "centre_eV": -1.6, "lower_mark_eV": -2.1, "upper_mark_eV": -1.2}, "S 3p": {"electrons_per_atom": 4.7, "centre_eV": -5.22, "lower_mark_eV": -6.3, "upper_mark_eV": -4.3}}, "states_at_the_fermi_level_per_eV_per_atom": 0.32, "mean_states_per_eV_per_atom_in_ranges_from_the_fermi_level": {"−1.5 to 0 eV": 0.23, "−0.3 to 0 eV": 0.3, "0 to 0.3 eV": 0.34, "0 to 1.5 eV": 0.44}, "shares_at_the_fermi_level_percent": {"Y 4d": 83, "S 3p": 8, "B 2p": 4, "the rest": 6}, "states_at_the_fermi_level_per_eV_per_atom_of_its_element": {"Y 4d": 0.54, "B 2p": 0.14, "S 3p": 0.06}}, "ground_state": {"method": "r²SCAN", "program": "our DFT code", "energy_above_hull_meV_per_atom": 0, "magnetic_order": "none"}, "notes_on_the_results": {"notes": ["Part of Y 4d lies far down, among the s bands, which pull its lower mark down to −10.3 eV, and can pull its centre too, which comes out at −3.73 eV, so neither is given as a value.", "Within 1.5 eV of the Fermi level the density of states, per eV and atom and averaged over about 0.1 eV, is highest (1.08) at the lower end of that range. Within 1.5 eV of the Fermi level it is lowest (0.099) at −1.20 eV."]}, "run_times": {"this_property": ["Our DFT code, r²SCAN single point with density of states (12 atoms, 294 k-points, 1,584-point k-mesh for the density of states): 52 s on 16 vCPUs (AMD EPYC)."]}}